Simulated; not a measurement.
{"material": "amorphous SiO₂/largely crystalline HfO₂ with an oxide layer of 75% Sr and 25% Ti", "family": "dipole layers between amorphous silica and largely crystalline hafnia", "design": {"dopant": "Ti", "codopant": "Sr", "share": 75}, "added_cations_1e14_per_cm2": {"Sr": 5.44, "Ti": 1.81}, "method": "Learned potentials made this structure. NEP89 quenched the two films, and PET-MAD relaxed them, and then, with every mass set to 25 u, melted the middle of the stack at 5000 K, held it at 3200 K for 4.5 ps, cooled it to 1400 K in 9 ps and then to 100 K, and relaxed it. r²SCAN at 500 eV (PAW, Γ point, dipole correction) then relaxed it for up to 12 steps, towards 0.12 eV/Å. Atoms tagged 0 stayed where the potentials put them, and those tagged 2 moved as one body. The undoped stacks' and crystalline oxides' values were calculated beforehand in the DFT code, with the same PAW files. A threshold shift is the vacuum step of a blank, which is the same stack with a layer of HfO₂, less this stack's.", "check_against_measurements": "This method missed its check: for six elements, differences between mean shifts were 0.32 V off, where 0.25 was allowed and predicting no change gives 0.44. That supports a large change's direction, and not its size. The other quantities are unchecked. Measured with Sr alone, in other stacks: the most negative of five caps of unknown dose (Kirsch et al., Applied Physics Letters, 2008), whose shifts were 0.25 to 0.6 V in size (Sivasubramani et al., VLSI Symposium 2007). Measured with Ti alone, in other stacks: about +0.25 V for 1 nm of its oxide (Maeng et al., Applied Physics Letters 96, 082905, 2010).", "limits": "There is no silicon channel, gate metal or fixed charge, and the layer was put at the interface by hand. The potentials have no explicit long-range electrostatics. PET-MAD's energies favour large dipoles more than r²SCAN's do, so it probably exaggerates differences between layers. The slab's free faces can set its gap. The melt's height is fixed by an assumed volume for each oxide, which the added thickness mostly repeats.", "note": "This is one small glass. Its step scatters from glass to glass by 0.6 to 1.2 V, depending on the layer, so only the mean of many is a prediction. A state's shares are as the DFT code divides it among the atoms, and another division would give other shares.", "zero_of_the_shifts": "The blank only adds HfO₂ to HfO₂, which should shift nothing, yet its vacuum step lies 0.26 ± 0.05 V from that of the stack with no layer, for an unknown cause. So the zero of these shifts is unsure by about that much, and those from the blank were mostly more negative than the measured ones.", "threshold_shift_of_all_cells_V": {"mean": -0.927, "standard_error": 0.08, "cells": 128, "mean_from_the_stack_with_no_layer": -0.662}, "r2SCAN": {"vacuum_step_hafnia_less_silica_eV": -0.475, "slab_gap_eV": 3.759, "highest_filled_state_shares": {"O": 0.94, "Si": 0.0, "Hf": 0.04, "Ti": 0.0, "Sr": 0.02}, "lowest_empty_state_shares": {"O": 0.22, "Si": 0.0, "Hf": 0.03, "Ti": 0.74, "Sr": 0.01}, "threshold_shift_V": -1.045, "largest_force_left_eV_per_angstrom": 0.068, "dopants": {"Sr": {"effective_coordination_number": 5.1, "oxygen_bond_angstrom": 2.53, "share_of_its_oxygens_on_Si": 0.53, "share_of_its_oxygens_on_Hf": 0.42}, "Ti": {"effective_coordination_number": 4.28, "oxygen_bond_angstrom": 1.875, "share_of_its_oxygens_on_Si": 0.22, "share_of_its_oxygens_on_Hf": 0.67}}, "Si_O_Si_bridges": 44, "oxygens_on_one_Si": 8, "O_O_bonds": 0}, "structure_from_the_learned_potentials": {"cell_angstrom": [10.5, 10.5, 29.0], "elements": "O Si O Si O O O Si O O Si Si O O Si Si O Si O Si O O O O O O Si O O Si Si O Si O O O O O O O O O Si O Si Si Si Si O O O O O O O O Si Si O O O O Si Si O O Si O O O O Si O O Hf O Hf O O O O O O O Hf Hf O Hf O O O O O O O O O O O Hf O Hf O O O Hf Hf O Hf O Hf O O O O Hf O O O O O Hf Hf Hf O Hf O Hf O O O O O Hf Hf O Hf Hf Hf O Hf O Hf O Ti Sr O Sr O Ti O O Sr O Sr O O Sr O Sr O O", "tags": "100110101110011100010110001110011100100000011001011110001000101100111110121121111111111222122111222222212111222122212121222111112221211222211122111111111111111111", "positions_angstrom": [[5.252, 2.865, 13.532], [8.084, 5.656, 6.535], [2.458, 1.23, 7.731], [1.64, 2.261, 11.113], [4.234, 6.409, 9.939], [4.621, 7.228, 5.44], [2.354, 3.135, 9.824], [8.967, 0.831, 7.119], [2.386, 5.765, 13.009], [6.064, 8.182, 10.513], [3.411, 9.482, 13.052], [7.81, 8.662, 6.737], [7.625, 8.585, 8.37], [8.399, 6.47, 10.688], [1.264, 6.564, 12.211], [6.664, 9.23, 9.473], [8.011, 5.58, 8.164], [2.859, 3.557, 5.702], [8.404, 7.239, 6.208], [8.765, 5.923, 12.202], [5.014, 1.647, 7.178], [9.997, 10.088, 13.688], [0.294, 2.978, 11.689], [6.356, 9.006, 6.105], [0.539, 3.223, 7.9], [4.599, 8.04, 7.904], [7.226, 1.258, 10.779], [9.433, 4.256, 9.845], [5.369, 6.138, 12.244], [5.016, 5.669, 5.854], [3.93, 6.607, 8.33], [7.601, 10.273, 10.287], [1.227, 7.382, 9.18], [0.747, 7.909, 13.007], [9.648, 1.973, 6.171], [4.716, 5.544, 7.432], [1.213, 0.973, 10.194], [10.43, 6.488, 8.888], [6.643, 5.344, 5.77], [5.637, 10.237, 8.693], [2.336, 6.854, 8.088], [2.965, 3.714, 7.314], [6.07, 1.26, 8.325], [8.593, 2.04, 10.889], [4.914, 7.281, 11.231], [10.417, 3.417, 6.381], [4.815, 8.59, 6.374], [0.466, 9.485, 12.572], [9.85, 0.458, 8.414], [10.239, 9.637, 11.085], [10.378, 5.723, 12.166], [2.715, 2.38, 12.253], [1.678, 7.021, 10.696], [3.967, 4.629, 5.107], [7.546, 1.38, 7.678], [0.984, 8.976, 8.979], [5.631, 1.306, 13.469], [3.644, 0.997, 6.589], [3.87, 9.921, 6.159], [9.304, 4.615, 6.15], [3.97, 8.421, 11.938], [1.226, 3.705, 5.399], [9.067, 5.754, 9.375], [9.331, 3.421, 11.209], [8.76, 9.914, 6.332], [3.258, 1.998, 5.342], [0.251, 10.282, 9.641], [6.611, 0.715, 14.644], [6.161, 2.037, 9.766], [8.376, 4.282, 12.262], [1.987, 10.075, 12.512], [2.073, 2.758, 8.266], [10.169, 2.418, 18.098], [3.219, 9.12, 22.071], [8.488, 3.783, 18.683], [8.442, 7.719, 20.16], [1.466, 8.005, 22.356], [1.422, 7.716, 20.231], [10.158, 7.762, 18.254], [3.194, 2.838, 18.255], [2.239, 0.874, 15.539], [8.422, 5.213, 20.121], [5.023, 2.483, 20.164], [6.57, 10.311, 18.271], [3.212, 1.311, 19.699], [3.254, 6.402, 19.801], [8.45, 0.0, 19.883], [10.217, 0.092, 23.459], [8.466, 4.19, 23.885], [4.964, 4.189, 23.893], [3.229, 7.705, 18.264], [8.468, 1.384, 23.834], [1.469, 9.444, 23.883], [4.85, 10.468, 19.995], [1.72, 4.42, 16.378], [1.631, 5.274, 19.503], [10.216, 9.12, 22.07], [8.465, 9.442, 23.885], [4.966, 6.633, 23.836], [3.218, 5.34, 23.461], [10.214, 1.343, 21.875], [3.219, 0.089, 23.462], [1.464, 6.634, 23.828], [10.282, 10.242, 18.208], [1.462, 1.385, 23.832], [10.26, 1.117, 19.755], [10.15, 6.387, 19.714], [5.049, 1.764, 16.611], [6.717, 0.09, 23.462], [3.219, 3.87, 22.07], [8.465, 2.754, 22.359], [1.526, 8.932, 16.494], [6.713, 3.871, 22.072], [3.218, 1.343, 21.879], [4.967, 9.441, 23.889], [1.301, 3.779, 18.164], [6.711, 6.594, 21.88], [1.518, 0.006, 20.001], [6.714, 9.122, 22.069], [1.413, 2.514, 20.169], [10.216, 6.592, 21.875], [8.465, 8.005, 22.359], [6.715, 5.339, 23.463], [1.411, 9.004, 18.596], [4.989, 7.685, 20.236], [8.448, 9.091, 18.385], [6.936, 4.937, 18.08], [4.922, 9.012, 18.59], [1.469, 4.192, 23.885], [3.218, 6.593, 21.878], [4.97, 1.384, 23.838], [4.881, 4.499, 16.125], [8.468, 6.631, 23.829], [5.189, 3.647, 17.833], [6.7, 6.34, 19.642], [10.218, 3.868, 22.07], [4.966, 8.003, 22.36], [1.468, 2.754, 22.358], [10.218, 5.34, 23.458], [3.136, 10.296, 18.086], [6.663, 1.176, 19.804], [6.961, 2.404, 18.146], [4.966, 2.753, 22.362], [6.715, 1.345, 21.878], [3.009, 9.929, 16.088], [10.326, 0.498, 15.945], [4.403, 0.251, 13.307], [6.334, 4.98, 14.214], [8.101, 6.686, 13.422], [6.186, 0.43, 16.483], [3.248, 8.769, 14.498], [10.034, 4.984, 18.183], [3.156, 2.995, 14.972], [6.674, 7.802, 18.254], [2.05, 6.683, 15.418], [8.496, 2.494, 20.259], [4.778, 5.228, 19.296], [4.04, 4.198, 11.471], [8.171, 9.763, 16.411], [7.873, 9.084, 14.079], [6.564, 1.037, 12.187], [4.98, 9.532, 16.444]]}, "structure_after_r2SCAN": {"cell_angstrom": [10.5, 10.5, 29.0], "elements": "O Si O Si O O O Si O O Si Si O O Si Si O Si O Si O O O O O O Si O O Si Si O Si O O O O O O O O O Si O Si Si Si Si O O O O O O O O Si Si O O O O Si Si O O Si O O O O Si O O Hf O Hf O O O O O O O Hf Hf O Hf O O O O O O O O O O O Hf O Hf O O O Hf Hf O Hf O Hf O O O O Hf O O O O O Hf Hf Hf O Hf O Hf O O O O O Hf Hf O Hf Hf Hf O Hf O Hf O Ti Sr O Sr O Ti O O Sr O Sr O O Sr O Sr O O", "tags": "100110101110011100010110001110011100100000011001011110001000101100111110121121111111111222122111222222212111222122212121222111112221211222211122111111111111111111", "positions_angstrom": [[5.174, 3.033, 13.382], [8.084, 5.656, 6.535], [2.458, 1.23, 7.731], [1.612, 2.287, 11.07], [4.24, 6.455, 9.936], [4.621, 7.228, 5.44], [2.337, 3.175, 9.808], [8.967, 0.831, 7.119], [2.355, 5.789, 12.985], [6.089, 8.201, 10.518], [3.32, 9.61, 12.937], [7.81, 8.662, 6.737], [7.625, 8.585, 8.37], [8.389, 6.48, 10.677], [1.222, 6.604, 12.215], [6.678, 9.248, 9.475], [8.011, 5.58, 8.164], [2.859, 3.557, 5.702], [8.404, 7.239, 6.208], [8.73, 5.948, 12.207], [5.014, 1.647, 7.178], [9.817, 10.116, 13.535], [0.268, 2.985, 11.671], [6.356, 9.006, 6.105], [0.539, 3.223, 7.9], [4.599, 8.04, 7.904], [7.182, 1.278, 10.778], [9.404, 4.247, 9.836], [5.256, 6.308, 12.306], [5.016, 5.669, 5.854], [3.93, 6.607, 8.33], [7.601, 10.306, 10.278], [1.226, 7.382, 9.182], [0.707, 7.974, 12.933], [9.648, 1.973, 6.171], [4.716, 5.544, 7.432], [1.206, 1.008, 10.135], [10.43, 6.488, 8.888], [6.643, 5.344, 5.77], [5.637, 10.237, 8.693], [2.336, 6.854, 8.088], [2.965, 3.714, 7.314], [6.07, 1.26, 8.325], [8.54, 2.054, 10.964], [4.862, 7.392, 11.213], [10.417, 3.417, 6.381], [4.815, 8.59, 6.374], [0.372, 9.522, 12.505], [9.85, 0.458, 8.414], [10.183, 9.661, 11.009], [10.343, 5.756, 12.185], [2.69, 2.422, 12.2], [1.677, 7.006, 10.69], [3.967, 4.629, 5.107], [7.546, 1.38, 7.678], [0.984, 8.976, 8.979], [5.511, 1.464, 13.386], [3.644, 0.997, 6.589], [3.87, 9.921, 6.159], [9.304, 4.615, 6.15], [3.932, 8.614, 11.786], [1.226, 3.705, 5.399], [9.066, 5.758, 9.38], [9.295, 3.438, 11.218], [8.76, 9.914, 6.332], [3.258, 1.998, 5.342], [0.255, 10.292, 9.614], [6.532, 0.972, 14.567], [6.158, 2.066, 9.737], [8.358, 4.311, 12.261], [1.875, 10.174, 12.429], [2.073, 2.758, 8.266], [9.833, 2.418, 17.752], [2.899, 9.143, 21.728], [8.162, 3.784, 18.325], [8.118, 7.725, 19.818], [1.147, 8.029, 22.014], [1.136, 7.741, 19.886], [9.868, 7.768, 17.929], [2.861, 2.866, 17.979], [1.915, 0.952, 15.292], [8.079, 5.222, 19.757], [4.751, 2.524, 19.782], [6.31, 10.279, 18.022], [2.894, 1.319, 19.383], [2.941, 6.437, 19.47], [8.173, 0.015, 19.586], [9.898, 0.116, 23.116], [8.146, 4.214, 23.542], [4.645, 4.213, 23.55], [2.961, 7.688, 17.878], [8.149, 1.408, 23.491], [1.149, 9.468, 23.54], [4.547, 10.502, 19.676], [1.394, 4.406, 16.097], [1.321, 5.315, 19.145], [9.897, 9.143, 21.727], [8.146, 9.465, 23.542], [4.647, 6.656, 23.493], [2.899, 5.363, 23.118], [9.894, 1.366, 21.532], [2.899, 0.112, 23.119], [1.144, 6.657, 23.485], [9.99, 10.25, 17.903], [1.143, 1.409, 23.489], [9.95, 1.131, 19.432], [9.831, 6.399, 19.374], [4.659, 1.923, 16.259], [6.397, 0.114, 23.119], [2.9, 3.894, 21.728], [8.146, 2.778, 22.016], [1.291, 8.976, 16.191], [6.393, 3.894, 21.729], [2.899, 1.366, 21.536], [4.648, 9.464, 23.546], [0.962, 3.785, 17.86], [6.392, 6.617, 21.537], [1.209, 0.031, 19.684], [6.395, 9.145, 21.726], [1.074, 2.543, 19.837], [9.897, 6.616, 21.532], [8.146, 8.029, 22.016], [6.396, 5.362, 23.12], [1.104, 9.027, 18.262], [4.672, 7.717, 19.898], [8.165, 9.102, 18.069], [6.596, 4.89, 17.703], [4.642, 9.044, 18.258], [1.15, 4.215, 23.542], [2.898, 6.617, 21.535], [4.651, 1.407, 23.495], [4.385, 4.714, 15.945], [8.148, 6.654, 23.486], [4.813, 3.676, 17.551], [6.372, 6.347, 19.304], [9.898, 3.892, 21.727], [4.647, 8.026, 22.018], [1.149, 2.778, 22.015], [9.898, 5.363, 23.116], [2.838, 10.321, 17.809], [6.374, 1.178, 19.492], [6.66, 2.296, 17.707], [4.646, 2.776, 22.019], [6.396, 1.368, 21.535], [2.742, 10.028, 15.835], [10.016, 0.63, 15.696], [4.27, 0.4, 13.297], [6.178, 5.159, 14.291], [8.014, 6.728, 13.382], [5.938, 0.679, 16.334], [3.162, 8.815, 14.326], [9.7, 4.984, 17.868], [2.859, 3.045, 14.678], [6.353, 7.772, 17.899], [2.296, 6.61, 15.444], [8.145, 2.519, 19.906], [4.471, 5.252, 19.01], [3.967, 4.334, 11.489], [7.926, 9.776, 16.154], [7.642, 9.169, 13.854], [6.406, 1.009, 12.121], [4.745, 9.735, 16.203]]}, "run_times": ["melt and quench of 2 cells with the learned potential PET-MAD, 64 runs (162 atoms): 2,042 to 5,028 s each on 4 vCPUs (AMD EPYC, Intel Xeon).", "r²SCAN relaxation, 128 runs (162 atoms): 118 to 1,230 s each on 16 vCPUs (AMD EPYC, Intel Xeon).", "HSE06 single point, 4 runs (162 atoms): 370 to 527 s each on 16 vCPUs (AMD EPYC)."]}